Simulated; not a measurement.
{"formula": "Sc8Zr2In", "space_group": "C2/m", "property": "plasma frequency and Fermi velocity", "method": {"name": "r²SCAN", "program": "The DFT code and BoltzTraP2 26.3.1", "known_error": "In our tests on 28 metals, its plasma frequencies missed the measured ones by 13% in the median and were mostly too high, most of all in the magnets Fe and FeSn, at 1.7 and 2.6 times the measured."}, "notes": ["BoltzTraP2 interpolated the bands from 5122 irreducible k-points. The sums over the Fermi surface are at 300 K, without spin–orbit coupling. The plasma frequency is Drude's, unscreened. All electrons are taken to have one mean free path λ, which isn't calculated. Correlations that make electrons heavier are left out.", "These are the figures of the magnetic order that is given, and can change much with that order."], "caution": "The crystal's structure or ground state is in some doubt; see the notes after the results.", "structure": {"cell": {"a": 16.596, "b": 4.541, "c": 7.266, "beta": 105.2}, "sites": [["Sc", "4i", 0.0946, 0, 0.4412], ["Sc", "4i", 0.1811, 0, 0.9039], ["Sc", "4i", 0.36, 0, 0.8197], ["Sc", "4i", 0.4565, 0, 0.276], ["Zr", "4i", 0.2805, 0, 0.3804], ["In", "2a", 0, 0, 0]], "relaxed_in": "r²SCAN", "starting_structure": "a calculated one from the Alexandria database"}, "values": {"plasma_frequency_eV": 1.71, "rms_fermi_velocity_1e5_m_per_s": 1.49, "resistivity_times_mean_free_path_1e-16_ohm_m2": 27.1, "lowest_plasma_frequency_eV": 1.59, "highest_plasma_frequency_eV": 1.8, "resistivity_times_mean_free_path_along_best_axis_1e-16_ohm_m2": 25.0, "resistivity_times_mean_free_path_along_worst_axis_1e-16_ohm_m2": 31.4, "spin_polarisation_of_current_percent": 9}, "ground_state": {"method": "r²SCAN", "program": "dft", "energy_above_hull_meV_per_atom": 59, "magnetic_order": "ferromagnetic", "kind_of_order_is_decided_in_this_method": false}, "notes_on_the_results": {"notes": ["The plasma frequency is 1.80 eV along b, 1.74 at 18° from the normal to the ab plane and 1.59 at 18° from a, with a root mean square of 1.71.", "The resistivity times λ is 25.0 × 10⁻¹⁶ Ω m² along b, 25.8 at 6° from the normal to the ab plane and 31.4 at 6° from a, with a harmonic mean of 27.1.", "The mean plasma frequency is 1.27 eV for the majority spin and 1.15 eV for the minority spin, which add in squares. In these sums the two spins have 0.63 and 0.58 states per eV and atom, with root-mean-square velocities of 1.53 and 1.45 × 10⁵ m/s. With one relaxation time, the current's spin polarisation is 9%, in favour of the majority spin.", "The remaining notes are on the crystal's structure and ground state.", "The magnetic order is undecided, since the lowest states are too close to rank with confidence. DFT often gives a metal weak moments that the real one lacks, so this one's may not be real."]}, "run_times": {"this_property": ["r²SCAN single point with band energies, 17 runs (11 atoms, 405 k-points, spin-polarised): from 53 s (bands at 95 k-points) to 1.7 min (bands at 732 k-points) on 16 vCPUs (AMD EPYC), summing to 22 min.", "BoltzTraP2, band interpolation and Boltzmann transport, 4 runs (11 atoms): from 5 s (19 bands, 95 irreducible k-points) to 14 s (20 bands, 1,700 irreducible k-points) on 4 vCPUs (Intel Xeon), summing to 32 s.", "BoltzTraP2, band interpolation and Boltzmann transport (11 atoms, 20 bands, 5,122 irreducible k-points): 80 s on 32 vCPUs (AMD EPYC).", "Together these used 6.7 vCPU-hours."]}}